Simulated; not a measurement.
{"material": "amorphous B₀.₅Si₀.₅O₀.₇N₀.₇ on GaN", "family": "amorphous insulators on GaN and silicon carbide", "design": {"channel": "GaN", "host": "Si", "guest": "B", "share": 0.5, "nitrogen": 0.5}, "what": "one cell of amorphous B₀.₅Si₀.₅O₀.₇N₀.₇", "formula": "B28N40O38Si28", "method": "Quenched from the melt with the learned potential PET-MAD, which also gave the vibrations, and relaxed with its cell in r²SCAN (our DFT code). The gap with vibrations is from one snapshot, so its difference from the gap at rest is noisy. A gap is at Γ. It passes over one filled level for every 20 anions, and up to as many empty ones that are spread over fewer than ten atoms. The optical permittivity is from r²SCAN in VASP.", "check_against_measurements": {"summary": "Barriers for holes were compared with 18 photoemission values from three groups, mostly of simple oxides on GaN. A change of insulator within one group's values was 0.63 eV off, against 1.03 eV for predicting no change, but among the metal oxides alone it was hardly better than predicting no change. Barriers for electrons failed the same check (1.6 eV off, no better than no change), and oxynitrides, the interface's own dipole and the other properties are unchecked.", "properties": {"barrier for holes": {"bar": "missed, with an error in a change of 0.63 eV, where 0.5 was allowed and predicting no change gives 1.03", "least_change_taken_as_resolved": "0.65 eV"}}, "failed": {"barrier for electrons": "an error in a change of 1.63 eV, against a bar of 0.50 and 1.60 for predicting no change"}}, "known_limit": "Against 12 measured cases on GaN and SiC, ten of this method's conduction edges were within about 0.8 eV, as often high as low. MgO's was about 3 eV too low, and that of an oxide of Al and Ti 1.5 eV too high. So a change in the barrier for electrons between insulators was no better than predicting none.", "caveats": ["By our own rule, a cell is partly crystallised if its cations' strongest Bragg peak is over half a perfect crystal's. Glassy ones have 0.15 to 0.4 of it, and some lie between.", "The hybrid's gaps of these glasses can miss those of real films by about 2 eV either way. Silica's is 9.9 eV against a measured 8.9 (Afanas'ev and Stesmans, 2000), and MgO's barriers on GaN are 2.3 eV for holes and 0.1 for electrons, against a measured 1.2 and 2.8 (Supardan and colleagues, 2019)."], "quench_ps": 14.1, "partly_crystallised": false, "density_g_cm3": 2.124, "optical_permittivity_zz": 2.694, "gap_ev": {"r2scan": 4.35, "hse06": 5.252, "dielectric_dependent_pbe0": 7.15, "dielectric_dependent_pbe0_with_vibrations": 6.951}, "cations": {"B": {"anions_around": 2.857, "median_bond_angstrom": 1.421}, "Si": {"anions_around": 3.964, "median_bond_angstrom": 1.687}}, "largest_force_left_ev_angstrom": 0.017, "structure_from_learned_potential": {"lattice_angstrom": [[12.118, 0.0, 0.0], [0.0, 12.118, 0.0], [0.0, 0.0, 12.118]], "sites_fractional": [["B", 0.2012, 0.4342, 0.515], ["O", 0.6597, 0.6646, 0.882], ["O", 0.1214, 0.6816, 0.1803], ["B", 0.7944, 0.2404, 0.9613], ["N", 0.5966, 0.6491, 0.1002], ["O", 0.2378, 0.3684, 0.6005], ["N", 0.3689, 0.2573, 0.4585], ["O", 0.3276, 0.7061, 0.4715], ["B", 0.2199, 0.0364, 0.0177], ["B", 0.1171, 0.4769, 0.8941], ["N", 0.8501, 0.5439, 0.7283], ["Si", 0.6276, 0.7543, 0.7885], ["B", 0.9702, 0.8262, 0.7686], ["O", 0.6868, 0.3932, 0.206], ["O", 0.6639, 0.477, 0.647], ["N", 0.1861, 0.4372, 0.9713], ["Si", 0.5149, 0.354, 0.9822], ["B", 0.7909, 0.895, 0.8354], ["N", 0.3911, 0.7937, 0.9302], ["O", 0.7404, 0.2617, 0.0555], ["Si", 0.7196, 0.894, 0.0441], ["O", 0.4897, 0.589, 0.5719], ["O", 0.0643, 0.8946, 0.7978], ["B", 0.069, 0.9766, 0.51], ["Si", 0.2368, 0.9264, 0.373], ["N", 0.8004, 0.7796, 0.394], ["O", 0.2861, 0.8232, 0.7667], ["Si", 0.661, 0.5868, 0.9896], ["Si", 0.6726, 0.0746, 0.2254], ["B", 0.5714, 0.0029, 0.0453], ["N", 0.3832, 0.365, 0.916], ["O", 0.2087, 0.8266, 0.286], ["N", 0.6631, 0.6967, 0.6616], ["N", 0.9578, 0.5634, 0.1148], ["O", 0.4268, 0.0239, 0.6235], ["Si", 0.8813, 0.2273, 0.8119], ["B", 0.1697, 0.0729, 0.6594], ["N", 0.4146, 0.069, 0.8354], ["Si", 0.366, 0.2922, 0.3168], ["O", 0.7827, 0.5428, 0.0212], ["Si", 0.1536, 0.384, 0.2981], ["O", 0.9925, 0.9986, 0.4319], ["N", 0.0543, 0.5154, 0.8173], ["B", 0.5409, 0.5449, 0.1131], ["B", 0.3851, 0.7986, 0.4691], ["N", 0.2204, 0.9212, 0.9652], ["O", 0.5015, 0.285, 0.0964], ["Si", 0.1996, 0.9106, 0.8238], ["B", 0.9266, 0.0891, 0.42], ["N", 0.5722, 0.8898, 0.0069], ["O", 0.9061, 0.2568, 0.9443], ["O", 0.158, 0.9132, 0.4818], ["B", 0.3139, 0.8558, 0.9998], ["Si", 0.4759, 0.9565, 0.5183], ["B", 0.4033, 0.0893, 0.9523], ["N", 0.369, 0.9086, 0.4303], ["B", 0.2959, 0.0863, 0.8397], ["Si", 0.4696, 0.1134, 0.7148], ["B", 0.6393, 0.7294, 0.1738], ["O", 0.6848, 0.8722, 0.7917], ["B", 0.9914, 0.2463, 0.2668], ["N", 0.4753, 0.0769, 0.0416], ["O", 0.9558, 0.1189, 0.7848], ["Si", 0.7229, 0.8293, 0.2905], ["N", 0.2124, 0.0422, 0.7672], ["B", 0.6375, 0.2101, 0.8177], ["N", 0.4863, 0.7558, 0.7514], ["N", 0.7475, 0.2017, 0.8576], ["B", 0.3888, 0.7895, 0.8129], ["O", 0.2864, 0.3954, 0.2849], ["N", 0.5631, 0.4832, 0.0103], ["B", 0.4664, 0.8408, 0.0125], ["B", 0.8738, 0.4314, 0.7242], ["O", 0.2176, 0.1481, 0.5914], ["Si", 0.584, 0.4313, 0.2844], ["B", 0.8879, 0.5896, 0.0241], ["N", 0.5, 0.3329, 0.3386], ["N", 0.0776, 0.4835, 0.2391], ["N", 0.912, 0.3239, 0.2057], ["Si", 0.2054, 0.1409, 0.2242], ["N", 0.9437, 0.1848, 0.3545], ["N", 0.7962, 0.5891, 0.5044], ["N", 0.7362, 0.8001, 0.1503], ["O", 0.5426, 0.1129, 0.2418], ["Si", 0.5347, 0.4703, 0.6176], ["O", 0.1812, 0.6441, 0.3593], ["N", 0.2828, 0.1164, 0.9552], ["O", 0.9174, 0.6485, 0.9323], ["N", 0.3955, 0.2367, 0.6945], ["O", 0.8571, 0.5155, 0.3103], ["O", 0.5998, 0.1418, 0.7317], ["Si", 0.5263, 0.7058, 0.6245], ["B", 0.2472, 0.6299, 0.4473], ["N", 0.0657, 0.0211, 0.6219], ["N", 0.7868, 0.3457, 0.4469], ["Si", 0.745, 0.5837, 0.6376], ["Si", 0.9531, 0.6048, 0.8106], ["Si", 0.7145, 0.0117, 0.444], ["O", 0.3818, 0.8696, 0.0915], ["N", 0.6781, 0.0259, 0.0946], ["O", 0.4994, 0.5042, 0.2085], ["Si", 0.9383, 0.4634, 0.2173], ["Si", 0.8089, 0.2255, 0.3936], ["O", 0.4608, 0.4488, 0.7265], ["O", 0.1374, 0.3894, 0.4336], ["O", 0.1755, 0.0626, 0.1165], ["N", 0.8134, 0.8982, 0.9456], ["O", 0.5251, 0.3653, 0.539], ["O", 0.6064, 0.7518, 0.2807], ["Si", 0.9775, 0.0035, 0.7295], ["N", 0.6012, 0.999, 0.5081], ["Si", 0.7726, 0.2927, 0.182], ["Si", 0.4616, 0.1666, 0.1505], ["N", 0.1141, 0.2511, 0.2502], ["B", 0.4737, 0.3176, 0.4534], ["B", 0.2835, 0.4014, 0.9464], ["O", 0.4839, 0.8048, 0.5356], ["N", 0.5583, 0.2889, 0.8614], ["Si", 0.4422, 0.3324, 0.7889], ["N", 0.7132, 0.9688, 0.3113], ["N", 0.8823, 0.9028, 0.7449], ["B", 0.8003, 0.6877, 0.4479], ["O", 0.2397, 0.5412, 0.5154], ["B", 0.1723, 0.7197, 0.275], ["N", 0.8165, 0.0996, 0.473], ["B", 0.0645, 0.5829, 0.1711], ["Si", 0.3036, 0.2519, 0.5847], ["N", 0.3391, 0.1933, 0.2179], ["N", 0.8948, 0.3278, 0.7214], ["N", 0.7425, 0.1881, 0.2689], ["O", 0.9832, 0.7203, 0.7481], ["O", 0.2118, 0.0464, 0.3216], ["O", 0.6446, 0.5048, 0.3777], ["Si", 0.7746, 0.4749, 0.4107]]}, "structure_after_r2scan": {"lattice_angstrom": [[12.122, 0.29, -0.056], [0.29, 11.881, -0.093], [-0.056, -0.093, 12.263]], "sites_fractional": [["B", 0.2016, 0.4419, 0.5187], ["O", 0.6601, 0.6627, 0.882], ["O", 0.1091, 0.6882, 0.1893], ["B", 0.7947, 0.2482, 0.9587], ["N", 0.5892, 0.6548, 0.0968], ["O", 0.2387, 0.3746, 0.6033], ["N", 0.3703, 0.2591, 0.4595], ["O", 0.3384, 0.7016, 0.455], ["B", 0.2222, 0.0432, 0.0154], ["B", 0.1055, 0.4463, 0.9082], ["N", 0.8577, 0.5415, 0.7252], ["Si", 0.6309, 0.7555, 0.7893], ["B", 0.978, 0.8216, 0.7741], ["O", 0.677, 0.3959, 0.2066], ["O", 0.6718, 0.4715, 0.6454], ["N", 0.1735, 0.3915, 0.9792], ["Si", 0.5102, 0.3559, 0.9807], ["B", 0.7947, 0.8922, 0.8367], ["N", 0.3963, 0.7895, 0.9293], ["O", 0.7406, 0.2676, 0.0529], ["Si", 0.7221, 0.8879, 0.0418], ["O", 0.4932, 0.5873, 0.5758], ["O", 0.0723, 0.8925, 0.7933], ["B", 0.0764, 0.9786, 0.511], ["Si", 0.2431, 0.9303, 0.3717], ["N", 0.7992, 0.7832, 0.3969], ["O", 0.2891, 0.8187, 0.7674], ["Si", 0.6549, 0.5862, 0.989], ["Si", 0.673, 0.0761, 0.2194], ["B", 0.5712, 0.0018, 0.0428], ["N", 0.3795, 0.3719, 0.9107], ["O", 0.2085, 0.8302, 0.2861], ["N", 0.667, 0.6956, 0.6634], ["N", 0.9491, 0.5694, 0.1187], ["O", 0.4328, 0.0195, 0.6212], ["Si", 0.8835, 0.2275, 0.812], ["B", 0.1706, 0.0759, 0.6594], ["N", 0.4155, 0.0658, 0.8334], ["Si", 0.3626, 0.2973, 0.32], ["O", 0.7775, 0.5386, 0.024], ["Si", 0.1461, 0.3911, 0.3075], ["O", 0.9993, 0.9929, 0.4314], ["N", 0.0483, 0.4968, 0.8327], ["B", 0.5347, 0.5508, 0.1109], ["B", 0.3932, 0.7949, 0.46], ["N", 0.2241, 0.9252, 0.9635], ["O", 0.492, 0.2913, 0.0942], ["Si", 0.2044, 0.9128, 0.8235], ["B", 0.9296, 0.085, 0.4164], ["N", 0.5749, 0.8865, 0.0033], ["O", 0.9041, 0.2705, 0.9406], ["O", 0.1729, 0.9208, 0.4843], ["B", 0.3187, 0.8561, 0.9988], ["Si", 0.4831, 0.9525, 0.5146], ["B", 0.403, 0.0909, 0.9486], ["N", 0.378, 0.9074, 0.4226], ["B", 0.2966, 0.0887, 0.8372], ["Si", 0.4727, 0.1079, 0.716], ["B", 0.6381, 0.7298, 0.1717], ["O", 0.6897, 0.8725, 0.7917], ["B", 0.9894, 0.2483, 0.2695], ["N", 0.4728, 0.078, 0.0396], ["O", 0.9623, 0.1137, 0.7969], ["Si", 0.7235, 0.8267, 0.2877], ["N", 0.2132, 0.0447, 0.7659], ["B", 0.6393, 0.2049, 0.8192], ["N", 0.4908, 0.7602, 0.7505], ["N", 0.7509, 0.2032, 0.8565], ["B", 0.3931, 0.788, 0.8134], ["O", 0.2779, 0.4038, 0.2933], ["N", 0.5579, 0.4856, 0.009], ["B", 0.4712, 0.8365, 0.0107], ["B", 0.8823, 0.4256, 0.7207], ["O", 0.2178, 0.1509, 0.5922], ["Si", 0.5743, 0.4387, 0.2842], ["B", 0.8791, 0.5892, 0.0264], ["N", 0.4934, 0.3422, 0.3408], ["N", 0.0648, 0.4917, 0.2498], ["N", 0.9074, 0.3267, 0.2073], ["Si", 0.2069, 0.1466, 0.2245], ["N", 0.9447, 0.1826, 0.3526], ["N", 0.7936, 0.5884, 0.5031], ["N", 0.7366, 0.794, 0.1489], ["O", 0.5433, 0.1198, 0.2369], ["Si", 0.5418, 0.4656, 0.6195], ["O", 0.17, 0.6553, 0.369], ["N", 0.2821, 0.1219, 0.9512], ["O", 0.9062, 0.6443, 0.9343], ["N", 0.3977, 0.2359, 0.693], ["O", 0.8402, 0.5227, 0.3051], ["O", 0.6028, 0.1336, 0.7355], ["Si", 0.5305, 0.7052, 0.6263], ["B", 0.2485, 0.6348, 0.446], ["N", 0.067, 0.024, 0.6217], ["N", 0.7821, 0.3468, 0.4402], ["Si", 0.7496, 0.5791, 0.6363], ["Si", 0.9531, 0.5977, 0.8183], ["Si", 0.7182, 0.0051, 0.4385], ["O", 0.3868, 0.8687, 0.0897], ["N", 0.6778, 0.0242, 0.0904], ["O", 0.4914, 0.5135, 0.2044], ["Si", 0.9288, 0.4686, 0.2184], ["Si", 0.8072, 0.223, 0.387], ["O", 0.4704, 0.4479, 0.7279], ["O", 0.1331, 0.3986, 0.4413], ["O", 0.1809, 0.0697, 0.1151], ["N", 0.8169, 0.8903, 0.9459], ["O", 0.5298, 0.36, 0.5397], ["O", 0.6088, 0.7522, 0.2791], ["Si", 0.982, 0.0009, 0.7291], ["N", 0.6083, 0.9909, 0.5057], ["Si", 0.7694, 0.2958, 0.18], ["Si", 0.4576, 0.1712, 0.1473], ["N", 0.1117, 0.2574, 0.2564], ["B", 0.4732, 0.3199, 0.4543], ["B", 0.2755, 0.3809, 0.9469], ["O", 0.4888, 0.8005, 0.5328], ["N", 0.5556, 0.2835, 0.8643], ["Si", 0.4424, 0.3326, 0.7874], ["N", 0.7111, 0.9688, 0.3053], ["N", 0.8887, 0.9003, 0.7494], ["B", 0.7981, 0.6891, 0.4499], ["O", 0.2438, 0.5477, 0.5162], ["B", 0.1639, 0.7264, 0.281], ["N", 0.8177, 0.0954, 0.4637], ["B", 0.0516, 0.5907, 0.1805], ["Si", 0.3042, 0.2525, 0.5848], ["N", 0.3373, 0.1997, 0.2183], ["N", 0.8988, 0.3181, 0.7138], ["N", 0.7445, 0.1877, 0.2617], ["O", 0.9965, 0.7119, 0.7645], ["O", 0.2158, 0.0519, 0.3205], ["O", 0.6336, 0.5129, 0.3776], ["Si", 0.7653, 0.4781, 0.4061]]}, "run_times": ["r²SCAN and HSE06 on the channel's crystal in our DFT code (4 atoms): 11 s on 16 vCPUs (Intel Xeon).", "melt, quench and vibrations of the glass with PET-MAD, 6 runs (134 atoms): 2,692 to 3,942 s each on 4 vCPUs (AMD EPYC).", "r²SCAN relaxation of the glass in our DFT code, 6 runs (134 atoms): 124 to 502 s each on 16 vCPUs (AMD EPYC, Intel Xeon).", "levels of the glass in our DFT code, once with HSE06 and twice with dielectric-dependent PBE0, 6 runs (134 atoms): 276 to 557 s each on 16 vCPUs (AMD EPYC, Intel Xeon).", "melt and quench of the insulator on the channel with PET-MAD, 10 runs (319 atoms): 770 to 2,719 s each on 16 vCPUs (AMD EPYC, Intel Xeon).", "r²SCAN relaxation of the stack in our DFT code, 10 runs (409 atoms): 427 to 879 s each on 16 vCPUs (Intel Xeon)."]}